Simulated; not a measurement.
{"material": "amorphous Ge₂₀As₁₉Te₆₁", "nominal_atomic_percent": {"As": 19.0, "Ge": 20.0, "Te": 61.0}, "how_its_cells_were_made": "A learned potential (a NEP) cooled 6 melts of about 100 atoms (starting temperature 1200 K) at 0.7 K/ps, under 0.3 GPa, and another, PET-MAD, annealed them. VASP, in r²SCAN+rVV10 without spin, then relaxed each glass's atoms and volume at 0 K. The melts were cooled under a load, which was chosen to bring six trial glasses near their measured densities. So fast a quench leaves more disorder than a real glass has, and the composition may really crystallise or unmix.", "cell": "Number 1 of 6. One cell's values scatter about the glass's.", "atoms_in_the_cell": {"As": 18, "Ge": 20, "Te": 60}, "structure": {"method": "A learned potential's quench, last relaxed in r²SCAN+rVV10 by our DFT code.", "cubic_cell_side_angstrom": 14.765, "positions_angstrom": {"As": [[10.76, 2.59, 9.19], [9.45, 8.68, 12.6], [3.75, 10.12, 8.46], [12.96, 9.99, 5.39], [2.05, 2.22, 13.15], [6.11, 9.26, 8.7], [9.63, 13.38, 0.44], [3.66, 5.75, 12.84], [11.08, 0.86, 12.77], [13.65, 10.94, 3.16], [7.06, 11.35, 5.44], [3.69, 4.29, 6.68], [12.58, 3.48, 3.19], [0.48, 6.24, 11.0], [11.88, 7.77, 4.91], [3.17, 6.51, 7.74], [0.29, 8.29, 9.63], [7.33, 1.72, 10.9]], "Ge": [[4.19, 3.35, 12.56], [7.93, 11.54, 12.71], [12.7, 5.3, 1.45], [13.16, 7.31, 2.84], [12.27, 1.67, 1.49], [1.56, 6.86, 0.97], [0.28, 0.01, 4.09], [7.42, 4.74, 13.46], [11.59, 7.18, 10.43], [11.59, 13.79, 6.84], [0.69, 7.33, 7.3], [9.68, 2.57, 5.46], [11.98, 0.83, 10.44], [13.55, 14.42, 2.1], [3.96, 12.29, 9.71], [2.3, 14.15, 1.1], [4.4, 1.01, 3.51], [8.54, 1.63, 8.69], [1.02, 14.39, 10.37], [6.03, 9.23, 6.24]], "Te": [[11.88, 2.08, 6.87], [2.7, 14.17, 8.39], [14.63, 5.34, 14.44], [9.17, 10.3, 14.69], [11.63, 13.16, 13.5], [2.55, 2.02, 0.99], [10.69, 11.23, 5.99], [14.55, 12.14, 10.8], [5.91, 6.64, 8.45], [5.38, 8.66, 14.53], [5.56, 10.45, 12.44], [13.27, 6.12, 6.37], [2.16, 4.7, 9.65], [5.31, 0.3, 5.97], [11.98, 8.14, 12.83], [6.08, 3.19, 3.48], [5.98, 2.79, 14.38], [7.77, 3.45, 7.01], [4.71, 12.38, 5.97], [13.05, 5.06, 10.17], [3.86, 5.64, 0.69], [8.62, 14.16, 7.27], [9.03, 3.74, 11.62], [9.69, 1.19, 1.44], [12.53, 9.35, 1.39], [2.75, 8.82, 10.53], [9.37, 10.65, 10.77], [9.24, 6.47, 9.53], [3.73, 9.98, 1.62], [9.07, 0.23, 4.44], [1.11, 9.62, 6.06], [2.99, 14.72, 12.15], [4.22, 5.07, 4.26], [2.43, 11.59, 11.94], [2.34, 13.28, 3.52], [7.88, 14.05, 13.3], [6.32, 13.11, 10.16], [1.2, 3.27, 6.77], [8.79, 8.7, 3.42], [14.33, 13.68, 6.32], [6.14, 14.18, 2.18], [11.76, 13.19, 9.5], [7.0, 10.77, 2.88], [0.99, 2.57, 4.07], [3.67, 8.38, 5.27], [4.56, 13.49, 14.74], [10.03, 4.25, 3.53], [11.8, 12.79, 3.08], [9.71, 8.46, 7.46], [5.13, 2.94, 10.12], [7.49, 7.21, 5.47], [8.67, 6.24, 0.41], [12.0, 9.3, 8.94], [0.06, 13.44, 0.02], [1.47, 9.36, 0.18], [14.39, 1.77, 10.03], [0.87, 6.6, 3.44], [10.88, 4.61, 14.43], [6.03, 6.52, 12.15], [13.08, 2.25, 13.79]]}}, "density": {"method": "The volume that VASP's r²SCAN+rVV10 gave after the learned potential's quench.", "known_error": "It was about 4% under the measured density in 32 chalcogenide glasses and films.", "g_per_cm3": 5.4}, "thermal_conductivity": {"method": "Calculated by the harmonic theory of Allen and Feldman, in r²SCAN+rVV10 without spin, by our plane-wave PAW DFT code. That relaxed the cell's atoms again at its volume, to 0.003 eV/Å, and found its force constants by perturbation theory, at 300 eV and Γ. They were interpolated to 4×4×4 wavevectors. The long-ranged forces of the Born charges are left out in this cell, where the filled and empty levels at that k-point, which may be a defect's, lie within 0.5 eV, and the levels there are smeared by 0.05 eV. A mode's diffusivity sums its couplings to the others by the heat flux, and we gave that sum's delta function a Gaussian's standard deviation of 0.3 meV, which is four spacings of the lower half of the modes. The modes have Bose–Einstein statistics, and the structure is frozen at every temperature. Anharmonicity, the long free paths of sound waves, any electrons' heat and a film's interfaces are left out.", "known_error": "It usually reads low, and it failed its check on changes. For about 35 chalcogenide glasses and films at room temperature, it gave a median of about 0.75 of the measured value, and 0.6 to 1.15 for eight in ten. Most bulk selenides read about 0.7, as did Ge₂Sb₂Te₅, the best-measured film, while one laboratory's films and two Te-rich glasses mostly read high. It followed the changes among bulk Ge–Ga–Se glasses, but among like tellurides it did worse than assuming none. Other temperatures are unchecked, and many such glasses soften or crystallise below 600 K.", "at_300_k_w_per_m_k": 0.133, "along_x_y_and_z_at_300_k_w_per_m_k": [0.136, 0.126, 0.138], "by_temperature_w_per_m_k": {"100 K": 0.125, "150 K": 0.13, "200 K": 0.132, "250 K": 0.133, "300 K": 0.133, "400 K": 0.134, "500 K": 0.134, "600 K": 0.134}}, "run_times": ["r²SCAN+rVV10 relaxation, perturbation theory and Allen–Feldman sums in our DFT code (98 atoms): 990 s on 16 vCPUs (AMD EPYC)."]}